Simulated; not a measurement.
{"formula": "ScMg2CBi", "space_group": "P4/mmm", "property": "orbital make-up of the electronic states", "method": {"name": "r²SCAN, with Löwdin's projections of the states", "program": "our DFT code", "known_error": "In our tests on 61 crystals, our DFT code and VASP agreed within 0.05 eV on a centre and 1 point on a share nine times in ten, but another choice of orbitals often changes a share by 10 to 60% of itself, and typically moves a centre by 0.1 eV, or by 0.3 for an early metal's d and 0.7 for a metal's p."}, "notes": ["Our DFT code projects the states on free atoms' orbitals, made orthogonal by Löwdin's method, and our own script averages over energy, so counts and shares are approximate.", "A shell's centre is the mean energy of the middle 80% of its filled states, over all its element's atoms, and its marks are the means around their 10% and 90% points. Its count includes its share of the bonds, so a formally empty shell has one too.", "Energies are from the Fermi level, and states are counted down to −17 eV. A shell may have gaps between its marks, so its centre is a mean and needn't be a level. Weight in a distant band can pull a mark far out, and the centre too.", "Densities of states are of both spins, and are converged to about 5%, except beside narrow peaks and in dips. Those at the Fermi level are averaged over about 0.1 eV, so beside a steep edge they take in its tail.", "The rest of the states lies in shells that aren't named, such as most elements' outer s, or in no orbital, as between the atoms. Most metals' empty p shells aren't projected on, so their neighbours' counts and shares take in part of that weight.", "The d shell of Sc is wide enough to take in part of the neighbours' states, so its weight in the filled states and at the Fermi level can be too high.", "These states are calculated without spin–orbit coupling, which would split Bi 6p."], "structure": {"cell": {"a": 4.448, "c": 4.622}, "sites": [["Sc", "1a", 0, 0, 0], ["Mg", "2e", 0, 0.5, 0.5], ["C", "1b", 0, 0, 0.5], ["Bi", "1c", 0.5, 0.5, 0]], "relaxed_in": "r²SCAN", "starting_structure": "a calculated one from the Alexandria database"}, "values": {"filled_shells": {"Sc 3d": {"electrons_per_atom": 1.9, "centre_eV": -2.59, "lower_mark_eV": null, "upper_mark_eV": -0.9}, "C 2p": {"electrons_per_atom": 4.1, "centre_eV": -2.31, "lower_mark_eV": -4.5, "upper_mark_eV": -0.8}, "Bi 6s": {"electrons_per_atom": 1.8, "centre_eV": -11.41, "lower_mark_eV": -12.0, "upper_mark_eV": -8.8}, "Bi 6p": {"electrons_per_atom": 4.5, "centre_eV": -3.0, "lower_mark_eV": -4.9, "upper_mark_eV": -1.0}}, "states_at_the_fermi_level_per_eV_per_atom": 0.092, "mean_states_per_eV_per_atom_in_ranges_from_the_fermi_level": {"−1.5 to 0 eV": 0.36, "−0.3 to 0 eV": 0.096, "0 to 0.3 eV": 0.089, "0 to 1.5 eV": 0.24}, "shares_at_the_fermi_level_percent": {"Sc 3d": 36, "C 2p": 27, "Bi 6p": 25, "Bi 6s": 1, "the rest": 11}, "states_at_the_fermi_level_per_eV_per_atom_of_its_element": {"Sc 3d": 0.17, "C 2p": 0.13, "Bi 6s": 0.003, "Bi 6p": 0.11}}, "ground_state": {"method": "r²SCAN", "program": "our DFT code", "energy_above_hull_meV_per_atom": 2, "magnetic_order": "none"}, "notes_on_the_results": {"notes": ["Part of Sc 3d lies far down, among the s bands, which pull its lower mark down to −7.4 eV, so that isn't given as a value.", "Within 1.5 eV of the Fermi level the density of states, per eV and atom and averaged over about 0.1 eV, is highest (0.83) at the upper end of that range. Within 1.5 eV of the Fermi level it is lowest (0.085) at +0.10 eV."]}, "run_times": {"this_property": ["Our DFT code, r²SCAN single point with density of states (5 atoms, 8×8×8 k-mesh, 3,150-point k-mesh for the density of states): 22 s on 4 vCPUs (AMD EPYC)."]}}